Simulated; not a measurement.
{"formula": "Fe3Ni6Zn", "space_group": "P2_1/m", "property": "magnetic ground state among collinear orders", "method": {"name": "r²SCAN", "program": "dft", "known_error": "On metals of V to Ni other than oxides and halides in our tests, it told rightly whether a magnet has a net moment or is an antiferromagnet in 82 of 96, made strong magnets' net moments 14% too large on average, and gave moments to 13 of 22 that have no magnetic order. Its competing phases and elements may have used any of our builds. Put on one zero, their energies agreed within 0.13 meV per atom in nine of ten, but about one magnetic run in fifty ended in another state."}, "notes": ["The moments are spins alone, and a site's is that within a sphere whose radius is about 0.4 of its atom's shortest bond.", "A label such as Fe1 counts that element's sites, in the structure's order.", "Moments that are too large can reverse the polarisation's sign, as they do in iron.", "r²SCAN puts the magnetic metals Cr, Fe and Co too low in energy beside many of their compounds, so one that has been made can seem unstable, most of all where that element is among its competing phases.", "In our tests r²SCAN made most magnetic metals' net moments too large, a few by over half. A weak moment can be several times too large, and even a large one may not be real."], "caution": "Some of these results are doubtful; see the notes after them.", "structure": {"cell": {"a": 7.845, "b": 3.562, "c": 7.975, "beta": 91.14}, "sites": [["Fe", "2e", 0.0536, 0.25, 0.4018], ["Fe", "2e", 0.2499, 0.25, 0.9974], ["Fe", "2e", 0.8494, 0.25, 0.7944], ["Ni", "2e", 0.1474, 0.25, 0.7032], ["Ni", "2e", 0.3519, 0.25, 0.297], ["Ni", "2e", 0.5506, 0.25, 0.9033], ["Ni", "2e", 0.6545, 0.25, 0.191], ["Ni", "2e", 0.7512, 0.25, 0.4941], ["Ni", "2e", 0.9503, 0.25, 0.0997], ["Zn", "2e", 0.4471, 0.25, 0.6069]], "relaxed_in": "r²SCAN", "starting_structure": "a calculated one from the Alexandria database"}, "values": {"magnetic_order": "ferromagnetic", "kind_of_order_is_decided_in_this_method": true, "net_moment_μB_per_formula_unit": 12.37, "magnetisation_T": 1.29, "site_moments_μB": {"Fe1": 2.97, "Fe2": 3.08, "Fe3": 2.99, "Ni1": 0.72, "Ni2": 0.59, "Ni3": 0.69, "Ni4": 0.72, "Ni5": 0.6, "Ni6": 0.79, "Zn": -0.04}, "spin_polarisation_at_fermi_level_percent": -50, "list_of_orders": [{"order": "parallel spins", "energy_meV_per_magnetic_atom": 0}, {"order": "spins opposed in none of the Fe1–Fe3 pairs at 2.50 Å, none of the Fe1–Fe1 pairs at 2.53 Å, none of the Fe2–Fe3 pairs at 3.51 Å and half of the Fe2–Fe2 pairs at 4.31 Å", "energy_meV_per_magnetic_atom": 19.4}, {"order": "spins opposed in none of the Fe1–Fe3 pairs at 2.50 Å, none of the Fe1–Fe1 pairs at 2.53 Å, half of the Fe2–Fe3 pairs at 3.51 Å and half of the Fe2–Fe2 pairs at 4.31 Å", "energy_meV_per_magnetic_atom": 35}, {"order": "spins opposed in all of the Fe1–Fe3 pairs at 2.50 Å, all of the Fe1–Fe1 pairs at 2.53 Å, none of the Fe2–Fe3 pairs at 3.51 Å and none of the Fe2–Fe2 pairs at 4.31 Å", "energy_meV_per_magnetic_atom": 76}]}, "ground_state": {"method": "r²SCAN", "program": "dft", "energy_above_hull_meV_per_atom": 34}, "notes_on_the_results": {"notes": ["By their coarse meshes of k-points, the list's energies can be several meV off.", "The polarisation is averaged over about 0.1 eV, and is negative since it favours the minority spin.", "This is the lowest state found from 37 collinear starts. The list's distances and energies, per Fe or Ni atom, are from rougher runs with fewer k-points, on the structure relaxed from parallel spins. With the two compared states relaxed and with the full k-points, the best other state lies 19.6 meV per Fe or Ni atom higher. The list leaves out further states, from +38 up."]}}